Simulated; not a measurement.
{"material": "amorphous Sb₃₆Te₃₈Se₂₆", "nominal_atomic_percent": {"Sb": 36.0, "Se": 26.0, "Te": 38.0}, "how_its_cells_were_made": "A learned potential (a NEP) cooled 6 melts of about 100 atoms (starting temperature 1200 K) at 0.7 to 2.1 K/ps, under 0.3 GPa, and another, PET-MAD, annealed them. VASP, in r²SCAN+rVV10 without spin, then relaxed each glass's atoms and volume at 0 K. The melts were cooled under a load, which was chosen to bring six trial glasses near their measured densities. So fast a quench leaves more disorder than a real glass has, and the composition may really crystallise or unmix.", "cell": "Number 3 of 6. One cell's values scatter about the glass's.", "atoms_in_the_cell": {"Sb": 36, "Se": 26, "Te": 38}, "structure": {"method": "A learned potential's quench, last relaxed in r²SCAN+rVV10 by our DFT code.", "cubic_cell_side_angstrom": 14.978, "positions_angstrom": {"Sb": [[4.8, 3.95, 4.38], [13.58, 14.87, 4.78], [0.28, 6.92, 8.17], [2.14, 11.55, 12.14], [13.97, 10.74, 9.17], [13.65, 3.09, 9.78], [9.96, 10.08, 3.66], [2.48, 2.04, 9.85], [3.23, 2.71, 1.84], [7.27, 8.46, 6.0], [1.27, 3.34, 13.27], [9.67, 13.6, 8.06], [9.0, 7.97, 12.66], [8.73, 14.27, 12.3], [4.53, 5.71, 0.23], [4.85, 11.16, 0.21], [0.34, 8.93, 2.32], [1.87, 3.56, 6.26], [2.01, 7.65, 13.33], [3.64, 7.87, 6.29], [3.59, 0.04, 5.07], [0.71, 11.42, 5.55], [12.73, 5.58, 13.22], [14.46, 0.82, 0.79], [6.01, 0.14, 9.15], [4.99, 1.94, 13.38], [6.48, 14.5, 0.9], [10.63, 4.41, 5.03], [9.85, 0.55, 4.41], [11.82, 7.28, 2.17], [11.07, 3.32, 1.46], [10.42, 13.77, 0.62], [13.6, 12.11, 13.58], [10.44, 5.22, 9.96], [10.26, 9.28, 8.8], [6.74, 7.05, 9.6]], "Se": [[0.08, 13.07, 3.57], [9.02, 3.54, 3.18], [8.72, 6.93, 7.86], [1.72, 9.04, 7.62], [9.28, 7.65, 3.75], [8.28, 13.22, 2.23], [0.33, 2.06, 7.82], [2.84, 1.11, 14.73], [11.24, 2.09, 6.05], [11.35, 13.5, 5.22], [12.53, 4.81, 8.17], [13.8, 12.34, 7.15], [5.45, 9.16, 7.83], [12.59, 4.51, 3.23], [3.94, 1.87, 6.9], [8.09, 5.75, 11.65], [0.64, 1.32, 11.59], [13.96, 3.27, 0.1], [14.14, 7.34, 0.71], [2.09, 4.85, 0.84], [0.56, 9.45, 12.15], [6.02, 3.51, 0.21], [4.34, 13.09, 1.81], [9.96, 12.2, 13.58], [12.48, 0.65, 2.51], [7.55, 13.08, 9.71]], "Te": [[6.23, 8.26, 13.89], [1.18, 1.92, 3.57], [6.22, 13.11, 13.28], [1.23, 12.55, 14.63], [12.78, 14.82, 13.66], [12.94, 11.4, 1.46], [8.97, 2.59, 8.97], [6.16, 10.91, 4.21], [6.23, 4.11, 8.54], [1.61, 6.8, 3.98], [9.0, 1.11, 14.56], [10.3, 5.82, 0.17], [10.83, 9.69, 0.8], [14.61, 5.8, 5.61], [10.95, 0.58, 9.71], [4.33, 8.52, 11.88], [2.9, 8.72, 0.87], [2.17, 13.06, 7.4], [0.08, 5.2, 11.28], [12.76, 9.73, 4.52], [3.79, 14.66, 10.82], [3.55, 10.06, 4.3], [4.91, 13.09, 6.86], [11.5, 11.53, 10.2], [7.85, 14.92, 6.3], [2.76, 5.43, 8.38], [7.38, 1.95, 11.18], [6.94, 4.87, 5.97], [7.89, 9.66, 10.68], [6.76, 9.72, 1.73], [11.8, 7.57, 11.36], [0.06, 12.89, 10.78], [5.82, 1.33, 3.65], [12.41, 8.36, 6.91], [5.69, 6.15, 2.79], [11.32, 3.44, 12.04], [3.84, 4.01, 11.85], [8.94, 10.68, 6.67]]}}, "density": {"method": "The volume that VASP's r²SCAN+rVV10 gave after the learned potential's quench.", "known_error": "It was about 4% under the measured density in 32 chalcogenide glasses and films.", "g_per_cm3": 5.58}, "thermal_conductivity": {"method": "Calculated by the harmonic theory of Allen and Feldman, in r²SCAN+rVV10 without spin, by our plane-wave PAW DFT code. That relaxed the cell's atoms again at its volume, to 0.003 eV/Å, and found its force constants by perturbation theory, at 300 eV and Γ. They were interpolated to 4×4×4 wavevectors, with the long-ranged forces of the Born charges. A mode's diffusivity sums its couplings to the others by the heat flux, and we gave that sum's delta function a Gaussian's standard deviation of 0.29 meV, which is four spacings of the lower half of the modes. The modes have Bose–Einstein statistics, and the structure is frozen at every temperature. Anharmonicity, the long free paths of sound waves, any electrons' heat and a film's interfaces are left out.", "known_error": "It usually reads low, and it failed its check on changes. For about 35 chalcogenide glasses and films at room temperature, it gave a median of about 0.75 of the measured value, and 0.6 to 1.15 for eight in ten. Most bulk selenides read about 0.7, as did Ge₂Sb₂Te₅, the best-measured film, while one laboratory's films and two Te-rich glasses mostly read high. It followed the changes among bulk Ge–Ga–Se glasses, but among like tellurides it did worse than assuming none. Other temperatures are unchecked, and many such glasses soften or crystallise below 600 K.", "at_300_k_w_per_m_k": 0.164, "along_x_y_and_z_at_300_k_w_per_m_k": [0.179, 0.142, 0.173], "by_temperature_w_per_m_k": {"100 K": 0.151, "150 K": 0.159, "200 K": 0.162, "250 K": 0.164, "300 K": 0.164, "400 K": 0.165, "500 K": 0.166, "600 K": 0.166}}, "dielectric_response": {"method": "Perturbation theory in r²SCAN+rVV10 by our DFT code, on one shifted k-point, with the ions' part from the harmonic modes at Γ. One soft mode can dominate that part in a cell.", "known_error": "These weren't checked against measurements, and defect levels in a quenched cell's gap can inflate them. In 99 chalcogenide cells the electronic constant was a median 6% above that of a method in VASP, and the static one 9%. In this cell, the program warned that the k-points may be too few for this response.", "electronic_dielectric_constant": 15.4, "static_dielectric_constant": 43.3, "mean_born_charges_e": {"Sb": 3.6, "Se": -2.58, "Te": -1.64}}, "notes_on_the_results": {"remarks": ["1 of the 6 melts showed Bragg peaks at first, and ended amorphous only when cooled again, faster."]}, "run_times": ["r²SCAN+rVV10 relaxation, perturbation theory with a field and Allen–Feldman sums in our DFT code (100 atoms): 2,985 s on 16 vCPUs (AMD EPYC)."]}